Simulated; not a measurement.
{"formula": "La3Co2ScO9", "space_group": "P-3m1", "property": "phonon spectrum", "method": {"name": "harmonic phonons by finite displacements in r²SCAN+U", "program": "Our DFT code for the forces and phonopy 4.13 for the interpolation, with our own scripts for the force constants and sums", "known_error": "In our tests of r²SCAN, 11 of 136 crystals with a measured structure had an imaginary mode, and in 7 crystals whose lowest mode was at 20i to 73i cm⁻¹, VASP's lay within 9 cm⁻¹ of it."}, "notes": ["The force constants are from frozen waves at 4 distinct wavevectors, on a superlattice that is at least 10 Å across.", "The LO–TO splitting is from Born charges and ε∞ found by perturbation theory in our DFT code with r²SCAN+U.", "The zone's boundary is listed only where a wave doubles the cell.", "The dispersion's lines are in the reciprocal axes of the conventional cell, and run from Γ up to the wave that doubles the primitive cell. A point with * is interpolated, which is least sure for the lowest branches, and can make a real mode imaginary. At ζ = 0 the longitudinal modes have their shift for that direction.", "A negative frequency is an imaginary one.", "The remaining notes are on the crystal's structure and ground state.", "In a compound of low-spin Fe, Co or Ni without moments, the gap in r²SCAN+U can be too wide as well as too narrow."], "caution": "Some of these results are doubtful; see the notes after them.", "values": {"has_imaginary_modes": true, "most_imaginary_frequency_cm-1": -185, "most_imaginary_at": "A", "highest_frequency_cm-1": 824, "optical_frequencies_at_gamma_cm-1": [-143, -76, -76, 81, 81, 90, 100, 100, 106, 106, 106, 110, 110, 116, 119, 236, 242, 242, 325, 325, 332, 334, 355, 355, 364, 364, 383, 383, 393, 413, 413, 428, 463, 585, 585, 623, 684, 684, 694, 694, 778, 824], "frequencies_at_zone_boundary_cm-1": {"A": [-185, -180, -180, 75, 75, 84, 84, 92, 109, 109, 128, 134, 139, 139, 142, 142, 190, 202, 234, 246, 275, 275, 297, 297, 347, 347, 352, 352, 391, 400, 400, 416, 419, 419, 458, 468, 588, 588, 688, 688, 688, 688, 721, 799, 822], "M": [-145, 61, 69, 87, 91, 92, 101, 108, 128, 133, 146, 147, 153, 159, 169, 202, 242, 259, 261, 268, 271, 278, 288, 312, 315, 320, 321, 338, 375, 377, 386, 425, 434, 447, 467, 482, 588, 600, 628, 687, 689, 693, 762, 772, 808], "L": [-93, 63, 65, 76, 87, 88, 96, 101, 112, 138, 139, 156, 162, 164, 186, 189, 196, 249, 256, 281, 286, 295, 301, 317, 320, 324, 333, 336, 354, 392, 398, 400, 407, 450, 469, 491, 585, 606, 611, 684, 693, 694, 749, 771, 812]}, "dispersion_cm-1": {"(ζ, 0, 0)": {"ζ = 0": [-143, -76, -76, 0, 0, 0, 81, 81, 90, 100, 104, 106, 106, 106, 110, 116, 119, 205, 236, 242, 242, 325, 332, 334, 348, 355, 355, 364, 371, 383, 393, 413, 413, 428, 436, 463, 585, 623, 626, 684, 694, 694, 763, 778, 824], "ζ = 1/4*": [-136, -62, 58, 61, 68, 88, 95, 103, 109, 111, 118, 125, 129, 133, 136, 167, 182, 220, 230, 260, 267, 292, 304, 320, 335, 338, 358, 359, 379, 380, 387, 410, 420, 447, 455, 470, 586, 613, 626, 684, 693, 693, 767, 771, 816], "ζ = 1/2": [-145, 61, 69, 87, 91, 92, 101, 108, 128, 133, 146, 147, 153, 159, 169, 202, 242, 259, 261, 268, 271, 278, 288, 312, 315, 320, 321, 338, 375, 377, 386, 425, 434, 447, 467, 482, 588, 600, 628, 687, 689, 693, 762, 772, 808]}, "(ζ, ζ, 0)": {"ζ = 0": [-143, -76, -76, 0, 0, 0, 81, 81, 90, 100, 104, 106, 106, 106, 110, 116, 119, 205, 236, 242, 242, 325, 332, 334, 348, 355, 355, 364, 371, 383, 393, 413, 413, 428, 436, 463, 585, 623, 626, 684, 694, 694, 763, 778, 824], "ζ = 1/3*": [-22, -22, 27, 61, 61, 82, 97, 97, 108, 131, 133, 133, 200, 200, 213, 232, 232, 240, 259, 260, 270, 270, 283, 283, 327, 327, 341, 356, 356, 389, 406, 409, 409, 447, 476, 476, 582, 616, 616, 682, 682, 698, 767, 767, 813], "ζ = 1/2": [-145, 61, 69, 87, 91, 92, 101, 108, 128, 133, 146, 147, 153, 159, 169, 202, 242, 259, 261, 268, 271, 278, 288, 312, 315, 320, 321, 338, 375, 377, 386, 425, 434, 447, 467, 482, 588, 600, 628, 687, 689, 693, 762, 772, 808]}, "(0, 0, ζ)": {"ζ = 0": [-143, -76, -76, 0, 0, 0, 81, 81, 90, 100, 100, 106, 106, 110, 110, 116, 117, 203, 236, 242, 242, 325, 325, 334, 355, 355, 364, 364, 373, 383, 383, 413, 413, 424, 444, 463, 585, 585, 684, 684, 694, 694, 718, 801, 824], "ζ = 1/4*": [-169, -150, -150, 51, 51, 73, 94, 94, 107, 107, 116, 116, 116, 126, 138, 138, 143, 207, 227, 255, 255, 298, 315, 315, 347, 347, 360, 360, 387, 393, 393, 416, 416, 419, 448, 468, 586, 586, 685, 685, 692, 692, 720, 800, 823], "ζ = 1/2": [-185, -180, -180, 75, 75, 84, 84, 92, 109, 109, 128, 134, 139, 139, 142, 142, 190, 202, 234, 246, 275, 275, 297, 297, 347, 347, 352, 352, 391, 400, 400, 416, 419, 419, 458, 468, 588, 588, 688, 688, 688, 688, 721, 799, 822]}}, "density_of_states": {"bin_width_cm-1": 50, "percent_of_modes": [1, 12, 12, 7, 7, 8, 11, 9, 6, 5, 0, 3, 4, 7, 0, 4, 2], "percent_imaginary": 3.9}, "mean_frequency_cm-1": null, "zero_point_energy_meV_per_atom": null, "vibrational_entropy_J_per_K_mol_atoms": null, "isochoric_heat_capacity_J_per_K_mol_atoms": null}, "structure": {"cell": {"a": 5.455, "c": 6.738}, "sites": [["La", "1a", 0, 0, 0], ["La", "2d", "1/3", "2/3", 0.313], ["Co", "2d", "1/3", "2/3", 0.8347], ["Sc", "1b", 0, 0, 0.5], ["O", "3e", 0.5, 0, 0], ["O", "6i", 0.1724, 0.8276, 0.6775]], "relaxed_in": "r²SCAN+U (U = 2.3 eV on Co)", "starting_structure": "a calculated one from the Alexandria database"}, "ground_state": {"method": "r²SCAN+U", "program": "our DFT code", "energy_above_hull_meV_per_atom": 35, "magnetic_order": "none"}, "notes_on_the_results": {"notes": ["There are imaginary modes at 4 of the 4 wavevectors that were calculated. The lowest calculated mode is 185i cm⁻¹ at A. It has 100% of its kinetic energy on O, and moves the atoms mostly perpendicular to c. O moves furthest. So the crystal would distort at 0 K, unless zero-point motion prevents it. Heat can make such a structure stable, which harmonic phonons can't show.", "The optical frequencies at Γ are without the shift of the longitudinal modes, which takes none above the highest.", "The sums over the modes don't count as values, since they need every mode to be real. With every imaginary mode, which is 3.9% of all, taken as a real one of the same size, the sums over the zone give a mean frequency of 332 cm⁻¹, a zero-point energy of 61.7 meV per atom, and at 298 K an entropy of 22.6 and a heat capacity of 19.6 J/(K·mol of atoms). The lowest gap in the spectrum runs from 491 to 582 cm⁻¹."]}, "run_times": {"this_property": ["Our DFT code, r²SCAN+U single point (15 atoms, 144 k-points): 16 s on 4 vCPUs (Intel Xeon).", "Our DFT code, r²SCAN+U single point, 56 runs: from 11 s (15 atoms, 144 k-points) to 52 s (30 atoms, 72 k-points) on 16 vCPUs, summing to 28 min.", "Our DFT code, r²SCAN+U DFPT permittivity and Born charges with their ground state (15 atoms, 100 k-points, further k-points of its own for the field's response): 29 s on 16 vCPUs (Intel Xeon).", "phonopy, phonon spectrum and thermal properties from given force constants (15 atoms): 10 s on 4 vCPUs (Intel Xeon).", "phonopy, phonon density of states from given force constants (15 atoms): 4 s on 4 vCPUs (Intel Xeon).", "phonopy, phonon dispersion from given force constants (15 atoms): 1 s on 4 vCPUs (Intel Xeon).", "Together these used 7.6 vCPU-hours."]}}